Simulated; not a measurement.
{"material": "amorphous SiO₂/largely crystalline HfO₂ with an oxide layer of 50% P and 50% Yb, at 3.6×10¹⁴ cations/cm²", "family": "thinner and thicker dipole layers between amorphous silica and largely crystalline hafnia", "design": {"dopant": "P", "codopant": "Yb", "share": 50, "cations": 4}, "added_cations_1e14_per_cm2": {"P": 1.81, "Yb": 1.81}, "method": "Learned potentials made this structure. NEP89 quenched the two films, and PET-MAD relaxed them, and then, with every mass set to 25 u, melted the middle of the stack at 5000 K, held it at 3200 K for 4.5 ps, cooled it to 1400 K in 9 ps and then to 100 K, and relaxed it. r²SCAN in VASP at 420 eV (PAW, Γ point, dipole correction) then relaxed it for up to 12 steps, towards 0.12 eV/Å. Atoms tagged 0 stayed where the potentials put them, and those tagged 2 moved as one body. A threshold shift is the vacuum step of a blank, which is the same stack with a layer of HfO₂, less this stack's. The learned potential is poor for open 4f shells, so it melted Lu in place of Yb, and only the DFT relaxation tells the two apart. There Yb is trivalent, with its 4f electrons held in the core, so their levels are left out of the gap. In trials with P alone, at eight cations a cell, no chain of bonds joined the silica to the hafnia in 3 of 16 cells. The shift of such a cell is that of two separate faces with the oxide between them, and not of a bonded gate stack. Our DFT code has no PAW file of Eu, Gd or Yb with 4f in the core, so VASP calculated these cells. The undoped ones are our DFT code's. The blank's layer has as many cations as this one. What HSE06 adds to the blank is taken from a blank with eight. No cell was tested for whether bonds still join the silica to the hafnia.", "check_against_measurements": "At this dose the method failed its check. With La, Al and Y, mean shifts from the blank were 0.165 V off, where predicting no shift gives 0.166, though the three came out in the measured order. From the stack with no layer, which wasn't the check's zero, they were 0.05 V off. The measured values were interpolated or scaled from other doses, and the other elements and quantities are unchecked at this one. No measured shift was compared for P. No measured shift was compared for Yb.", "limits": "There is no silicon channel, gate metal or fixed charge, and the layer was put at the interface by hand. The potentials have no explicit long-range electrostatics. PET-MAD's energies favour large dipoles more than r²SCAN's do, so it probably exaggerates differences between layers. The slab's free faces can set its gap. The melt's height is fixed by an assumed volume for each oxide, which the added thickness mostly repeats.", "note": "This is one small glass. Its step scatters from glass to glass by 0.6 to 1.2 V, depending on the layer, so only the mean of many is a prediction. A state's shares are of its weight inside VASP's PAW spheres, and another division would give other shares.", "zero_of_the_shifts": "The blank only adds HfO₂ to HfO₂, which should shift nothing, yet its vacuum step lies 0.21 ± 0.05 V from that of the stack with no layer, for an unknown cause. So the zero of these shifts is unsure by about that much, and those from the blank were mostly more negative than the measured ones. This layer's mean shift is negative from the blank and positive from the stack with no layer, so the calculation doesn't show which way it moves a threshold.", "threshold_shift_of_all_cells_V": {"mean": -0.205, "standard_error": 0.078, "cells": 126, "mean_from_the_stack_with_no_layer": 0.014}, "r2SCAN": {"vacuum_step_hafnia_less_silica_eV": -1.206, "slab_gap_eV": 4.323, "highest_filled_state_shares": {"O": 0.87, "Si": 0.0, "Hf": 0.06, "P": 0.0, "Yb": 0.07}, "lowest_empty_state_shares": {"O": 0.14, "Si": 0.0, "Hf": 0.86, "P": 0.0, "Yb": 0.0}, "threshold_shift_V": -0.168, "largest_force_left_eV_per_angstrom": 0.962, "dopants": {"P": {"effective_coordination_number": 3.45, "oxygen_bond_angstrom": 1.509, "share_of_its_oxygens_on_Si": 0.43, "share_of_its_oxygens_on_Hf": 0.29}, "Yb": {"effective_coordination_number": 4.48, "oxygen_bond_angstrom": 2.131, "share_of_its_oxygens_on_Si": 0.1, "share_of_its_oxygens_on_Hf": 0.9}}, "Si_O_Si_bridges": 44, "oxygens_on_one_Si": 9, "O_O_bonds": 0}, "structure_from_the_learned_potentials": {"cell_angstrom": [10.5, 10.5, 28.0], "elements": "O O O O Si O Si O O O O O Si O O Si Si Si O Si Si O O O Si O Si O O Si O O O Si O O O O O Si Si O O Si O O O O O Si Si O O O O O O Si Si O Si O O O Si Si O O Si O O Si O Hf Hf O O O O O O O O O O O O Hf O O Hf Hf O O O Hf Hf O O Hf O Hf Hf O Hf Hf Hf Hf O O Hf O Hf O O O O O O O O O O Hf O O O O Hf Hf Hf Hf O O O O Hf O Hf O O Hf O O P P O O O O O O Yb Yb O O", "tags": "010011110010000101000110111100010010000011101100100010111111000110101101212112222211122112221222111211121121112222121111211121222112122222212111111111111111", "positions_angstrom": [[7.958, 3.794, 7.597], [6.369, 8.598, 9.842], [5.118, 6.359, 5.297], [9.864, 5.05, 6.046], [2.98, 9.555, 9.571], [0.872, 2.699, 9.738], [3.252, 4.363, 11.018], [6.837, 9.606, 11.935], [9.252, 0.925, 7.749], [0.346, 1.408, 5.616], [0.048, 7.554, 10.336], [6.62, 9.999, 7.611], [1.799, 3.466, 8.56], [5.679, 4.941, 7.386], [5.818, 0.955, 5.438], [9.193, 5.732, 15.0], [1.825, 1.175, 6.293], [7.09, 7.917, 11.137], [1.164, 7.209, 6.504], [4.845, 2.131, 5.989], [5.746, 4.946, 5.753], [6.533, 3.643, 9.727], [6.174, 1.749, 11.548], [1.703, 10.051, 6.299], [0.944, 1.215, 10.421], [5.68, 7.288, 11.804], [8.79, 8.419, 13.756], [3.259, 6.002, 11.173], [5.318, 7.782, 7.627], [0.31, 5.913, 7.078], [3.46, 8.271, 5.952], [4.706, 3.927, 11.503], [8.858, 8.914, 8.778], [5.643, 9.071, 8.56], [3.42, 8.513, 10.732], [2.117, 8.838, 8.377], [7.311, 4.863, 5.288], [4.976, 3.59, 5.237], [1.847, 2.175, 7.581], [2.095, 8.552, 6.779], [9.232, 7.444, 9.307], [1.218, 7.824, 12.522], [7.776, 0.551, 9.927], [9.296, 1.217, 6.119], [8.514, 1.15, 12.398], [3.078, 3.977, 9.424], [4.357, 10.012, 8.878], [9.771, 6.56, 8.104], [8.005, 6.871, 10.153], [6.4, 3.652, 8.07], [5.002, 7.804, 6.027], [8.697, 2.614, 5.543], [9.812, 9.618, 13.336], [8.28, 0.032, 5.57], [10.342, 0.166, 9.89], [0.628, 1.239, 12.015], [1.966, 5.593, 14.106], [9.002, 0.01, 9.034], [7.306, 0.604, 11.475], [3.83, 7.729, 13.274], [6.719, 10.214, 5.974], [3.318, 1.574, 5.715], [5.481, 2.404, 7.499], [4.524, 2.543, 17.0], [9.943, 0.707, 13.014], [8.514, 4.124, 6.101], [2.334, 0.413, 10.155], [6.064, 8.851, 5.349], [6.15, 3.338, 11.298], [8.212, 7.679, 12.395], [1.253, 4.799, 7.81], [3.97, 7.353, 11.716], [6.21, 2.508, 20.939], [8.958, 6.107, 18.572], [7.674, 2.506, 22.332], [2.225, 3.627, 11.984], [7.372, 2.08, 17.691], [0.957, 6.008, 20.943], [0.957, 9.513, 20.939], [0.96, 2.511, 20.949], [8.932, 9.521, 20.742], [3.721, 7.762, 22.698], [10.223, 4.397, 19.008], [10.444, 2.602, 17.181], [2.67, 0.614, 15.485], [6.527, 4.254, 22.761], [3.684, 9.522, 20.743], [5.732, 8.763, 13.678], [5.16, 5.086, 14.052], [3.719, 4.26, 22.709], [5.097, 7.756, 21.233], [7.679, 6.005, 22.331], [2.134, 8.542, 18.327], [1.282, 7.761, 22.751], [8.935, 2.509, 20.75], [5.091, 0.758, 21.231], [3.47, 2.312, 18.694], [1.668, 3.318, 15.526], [7.717, 4.49, 18.421], [10.341, 0.761, 21.234], [6.586, 3.42, 15.232], [3.708, 9.629, 18.655], [0.428, 9.538, 18.457], [6.532, 7.756, 22.757], [1.0, 4.419, 17.085], [0.914, 1.213, 15.944], [7.679, 9.51, 22.328], [9.046, 2.561, 18.609], [10.073, 0.811, 19.162], [10.148, 7.737, 19.076], [2.429, 6.008, 22.328], [6.206, 9.508, 20.943], [2.428, 2.51, 22.337], [8.967, 4.26, 22.705], [0.074, 10.057, 16.657], [1.275, 0.758, 22.76], [7.705, 7.357, 17.709], [2.356, 4.038, 18.569], [9.806, 4.491, 14.232], [5.151, 5.75, 17.082], [8.966, 0.758, 22.706], [5.246, 7.731, 15.344], [4.911, 4.123, 19.067], [3.686, 5.725, 18.524], [6.524, 0.758, 22.757], [4.791, 0.835, 19.202], [3.717, 0.761, 22.705], [1.278, 4.262, 22.763], [10.344, 7.761, 21.23], [5.896, 7.724, 17.192], [1.141, 4.008, 13.626], [10.343, 4.258, 21.237], [4.724, 7.65, 18.945], [8.934, 6.011, 20.746], [8.971, 7.762, 22.699], [3.686, 6.006, 20.745], [2.428, 9.513, 22.327], [3.684, 2.513, 20.751], [5.091, 4.255, 21.236], [5.03, 9.61, 17.14], [6.208, 6.004, 20.946], [6.225, 3.654, 17.346], [2.456, 5.934, 16.928], [7.547, 5.598, 14.651], [6.538, 4.489, 14.126], [0.505, 6.911, 11.655], [7.532, 8.903, 14.619], [9.731, 5.59, 16.592], [0.222, 5.475, 11.804], [9.584, 7.227, 14.541], [10.335, 1.538, 14.329], [5.174, 0.018, 13.96], [4.639, 0.743, 15.772], [3.672, 6.269, 15.007], [6.96, 3.991, 12.678], [2.294, 0.702, 18.325]]}, "structure_after_r2SCAN": {"cell_angstrom": [10.5, 10.5, 28.0], "elements": "O O O O Si O Si O O O O O Si O O Si Si Si O Si Si O O O Si O Si O O Si O O O Si O O O O O Si Si O O Si O O O O O Si Si O O O O O O Si Si O Si O O O Si Si O O Si O O Si O Hf Hf O O O O O O O O O O O O Hf O O Hf Hf O O O Hf Hf O O Hf O Hf Hf O Hf Hf Hf Hf O O Hf O Hf O O O O O O O O O O Hf O O O O Hf Hf Hf Hf O O O O Hf O Hf O O Hf O O P P O O O O O O Yb Yb O O", "tags": "010011110010000101000110111100010010000011101100100010111111000110101101212112222211122112221222111211121121112222121111211121222112122222212111111111111111", "positions_angstrom": [[7.958, 3.794, 7.597], [6.41, 8.67, 9.843], [5.118, 6.359, 5.297], [9.864, 5.05, 6.046], [2.983, 9.548, 9.563], [0.846, 2.682, 9.702], [3.136, 4.388, 11.06], [6.683, 9.775, 11.942], [9.252, 0.925, 7.749], [0.346, 1.408, 5.616], [-0.025, 7.432, 10.368], [6.62, 9.999, 7.611], [1.799, 3.466, 8.56], [5.679, 4.941, 7.386], [5.818, 0.955, 5.438], [8.936, 6.134, 15.063], [1.825, 1.175, 6.293], [7.115, 7.988, 11.135], [1.164, 7.209, 6.504], [4.845, 2.131, 5.989], [5.746, 4.946, 5.753], [6.41, 3.749, 9.733], [6.204, 1.852, 11.539], [1.703, 10.051, 6.299], [0.944, 1.21, 10.407], [5.755, 7.342, 11.835], [8.754, 8.765, 13.721], [3.379, 5.997, 11.205], [5.318, 7.782, 7.627], [0.31, 5.913, 7.078], [3.46, 8.271, 5.952], [4.48, 3.699, 11.586], [8.858, 8.914, 8.778], [5.643, 9.071, 8.56], [3.457, 8.475, 10.664], [2.117, 8.838, 8.377], [7.311, 4.863, 5.288], [4.976, 3.59, 5.237], [1.847, 2.175, 7.581], [2.095, 8.552, 6.779], [9.185, 7.423, 9.305], [0.999, 7.969, 12.563], [7.756, 0.573, 9.895], [9.296, 1.217, 6.119], [8.551, 1.259, 12.294], [3.035, 4.005, 9.455], [4.357, 10.012, 8.878], [9.771, 6.56, 8.104], [7.951, 6.857, 10.166], [6.4, 3.652, 8.07], [5.002, 7.804, 6.027], [8.697, 2.614, 5.543], [9.839, 9.968, 13.608], [8.28, 0.032, 5.57], [10.328, 0.163, 9.902], [0.694, 1.258, 12.0], [2.021, 5.635, 13.999], [8.994, 0.012, 9.034], [7.302, 0.698, 11.441], [3.78, 7.927, 13.171], [6.719, 10.214, 5.974], [3.318, 1.574, 5.715], [5.481, 2.404, 7.499], [4.0, 2.931, 16.905], [9.966, 0.981, 13.021], [8.514, 4.124, 6.101], [2.33, 0.406, 10.129], [6.064, 8.851, 5.349], [6.008, 3.416, 11.297], [8.477, 8.089, 12.187], [1.253, 4.799, 7.81], [4.045, 7.377, 11.69], [5.507, 2.921, 20.865], [8.308, 6.484, 18.566], [6.972, 2.919, 22.257], [1.934, 3.822, 11.94], [6.766, 2.468, 17.662], [0.254, 6.422, 20.868], [0.254, 9.926, 20.864], [0.256, 2.925, 20.874], [8.23, 9.935, 20.667], [3.018, 8.175, 22.624], [9.552, 4.77, 19.001], [9.821, 3.035, 17.066], [2.139, 0.746, 15.256], [5.824, 4.667, 22.687], [2.981, 9.936, 20.668], [5.539, 9.125, 13.666], [4.992, 5.526, 13.941], [3.016, 4.673, 22.634], [4.394, 8.17, 21.158], [6.976, 6.418, 22.256], [1.364, 9.097, 18.278], [0.579, 8.174, 22.677], [8.232, 2.922, 20.675], [4.388, 1.172, 21.157], [2.884, 2.804, 18.59], [1.406, 3.552, 15.653], [7.078, 4.894, 18.345], [9.638, 1.175, 21.159], [6.276, 3.867, 15.23], [2.99, 10.076, 18.59], [-0.398, 9.917, 18.374], [5.829, 8.169, 22.683], [0.403, 4.772, 16.912], [0.557, 1.564, 16.012], [6.976, 9.923, 22.254], [8.461, 2.979, 18.533], [9.443, 1.232, 19.089], [9.472, 8.115, 19.039], [1.726, 6.422, 22.254], [5.503, 9.921, 20.868], [1.725, 2.923, 22.262], [8.264, 4.674, 22.631], [-0.574, 10.519, 16.578], [0.572, 1.172, 22.686], [7.026, 7.811, 17.865], [1.715, 4.472, 18.483], [9.911, 4.913, 14.754], [4.53, 6.195, 17.014], [8.263, 1.171, 22.632], [5.035, 8.134, 15.329], [4.273, 4.538, 18.972], [3.009, 6.125, 18.422], [5.821, 1.172, 22.683], [4.076, 1.244, 19.135], [3.014, 1.175, 22.63], [0.576, 4.676, 22.688], [9.641, 8.174, 21.155], [5.266, 8.145, 17.254], [0.957, 4.184, 13.653], [9.64, 4.671, 21.163], [3.966, 8.077, 18.898], [8.231, 6.424, 20.671], [8.268, 8.176, 22.624], [2.984, 6.419, 20.671], [1.725, 9.926, 22.252], [2.981, 2.927, 20.676], [4.388, 4.668, 21.162], [4.332, 9.978, 17.101], [5.505, 6.418, 20.872], [5.674, 4.031, 17.266], [1.874, 6.346, 16.812], [7.452, 5.862, 14.397], [6.311, 4.832, 14.039], [0.224, 7.015, 11.8], [7.368, 9.098, 14.43], [9.136, 6.109, 16.696], [-0.145, 5.625, 12.167], [9.448, 7.547, 14.54], [10.256, 2.08, 14.178], [4.995, 0.363, 14.033], [4.063, 1.107, 15.695], [3.421, 6.636, 14.978], [6.734, 4.206, 12.654], [1.719, 1.273, 17.963]]}, "run_times": ["melt and quench of 2 cells with the learned potential PET-MAD, 64 runs (156 atoms): 1,892 to 5,159 s each on 4 vCPUs (AMD EPYC, Intel Xeon).", "r²SCAN relaxation in VASP, 128 runs (156 atoms): 728 to 9,802 s each on 16 vCPUs (AMD EPYC, Intel Xeon).", "HSE06 single point in VASP, 4 runs (156 atoms): 1,035 to 1,265 s each on 16 vCPUs (AMD EPYC, Intel Xeon)."]}